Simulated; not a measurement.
{"compound": "Os3(CO)10Cl2", "formula": "C10Cl2O10Os3", "g_per_mol": 921.7, "ligands_with_charges_guessed_from_their_bond_lengths": {"CO": "[C-]#[O+], bound by 1 C", "Cl": "[Cl-], bound by 1 Cl to 2 metal atoms"}, "crystal": "The start is a measured structure (Einstein et al., 1982, Acta Crystallographica B (24,1968-38,1982) 38 1272; COD 2106918). As it's used here, it's in Pbca and is made of molecules, with 16 C10Cl2O10Os3 in a primitive cell.", "method": "Plane-wave PAW DFT in VASP 6.6.1, at 520 eV, without spin–orbit coupling. rev-vdW-DF2 relaxed the crystal, with its cell and in its starting symmetry unless a mode at Γ proved clearly unstable, and the free molecule. r²SCAN-D4, r²SCAN+rVV10 and, in all but the dearest crystals, PBE0-D4 are single points on those structures. The compound is taken to stay this crystal and to evaporate whole: melting, other crystal forms, the loss of a ligand and decomposition weren't calculated, so a value doesn't show that it can be sublimed. Each molecule is in a cube that keeps it over 9 Å from its images, with a dipole correction. The crystal's k-mesh is 2×1×1 for its energies, in a primitive cell of 11.8×22.8×25.4 Å, and repeats over at least 10.5 Å for its relaxation. This crystal has no PBE0-D4, as it would probably have taken over 10 hours on the one machine of 32 CPUs that a run has. No larger or smaller molecule was tried in the vapour. Its vibrations weren't calculated, so it has no vapour pressure, and the crystal's stability is untested.", "known_errors": ["In a check against measurements, rev-vdW-DF2 met our marks for enthalpies and temperatures, but missed our mark for changes between like compounds. They're mostly halides, carbonyls, cyclopentadienyls and β-diketonates, with no amide or alkoxide. Some vibrations, single points and gases' shapes were redone after its first scores.", "On 69 measured crystals the enthalpy's mean error was 13% in rev-vdW-DF2, 13% in r²SCAN-D4, 19% in r²SCAN+rVV10 and 11% in PBE0-D4, with biases of +8%, +3%, +17% and +3%. Part of that is the measurements', as two of one compound differ by 13% on average, in the 39 that have several. In rev-vdW-DF2 the change between 92 like pairs was off by 14 kJ/mol (81% of its mean size), with the right sign in 40 of the 53 changes of 10 kJ/mol or more.", "On 29, the kelvins at which a measured pressure is reached were off by 8%, 12%, 8% and 12%, in that order of methods, and the pressures by a mean 1.0, 1.6, 1.0 and 1.7 powers of ten. For the 16 metal-organics, hypothetical packings included, log10 of the calculated pressure over the measured one averaged +1.2, +1.9, +0.1 and +2.4, and 9 M(acac)3's entropies of sublimation were 12 to 20% too high, which r²SCAN+rVV10's high enthalpies offset.", "Hypothetical packings were off by 24% in 25 enthalpies and 15% in 6 temperatures, in rev-vdW-DF2. The worst temperature, ZrBr4's, was off by -44%.", "A second DFT program, our DFT code, repeated 44 early crystals' static energies on the same structures. It differed by a mean 1.5% in r²SCAN+rVV10, but was always lower in rev-vdW-DF2: by 4 to 7% for compounds with carbon, and by up to 18% for halides.", "In small crystals, 680 eV (six tested) or finer grids (five) moved the static energies by 0.6% at most. Another 3 Å on the least vacuum and the mesh's least repeat (eleven) moved them by up to 0.3%, or 2% in SbI3. A larger cell for the vibrations moved six crystals' entropies by up to 1.6%, and their lowest optical modes by up to 7%, but in 39 whose first cell had forces of over 0.04 eV/Å it moved the entropy by up to 6%, and in 17 of those a low mode by 10 to 58%. ", "For a random 30 early molecules of over 35 atoms, a longer search of the gas's shapes, from another seed, gained at most 0.6 kJ/mol (0.3% of the static energy). "], "spin": {"net_unpaired_electrons": "0", "about": "No other spin of the crystal's own molecule was calculated."}, "sublimation": [{"change": "Os3(CO)10Cl2, crystal → Os3(CO)10Cl2, gas", "static_energy_kJ_per_mol": {"rev-vdW-DF2": 105.0, "r²SCAN-D4": 108.7, "r²SCAN+rVV10": 120.0, "range": "15.0 kJ/mol, 13% of their mean size"}, "enthalpy_at_298_K_kJ_per_mol_guessed_as_2RT_less": {"rev-vdW-DF2": 100.0, "r²SCAN-D4": 103.7, "r²SCAN+rVV10": 115.1, "range": "15.1 kJ/mol, 14% of their mean size"}}], "parts_of_the_first_static_energy_kJ_per_mol": {"parting_the_rigid_molecules_in_rev-vdW-DF2": 107.8, "their_relaxing_in_the_gas_in_rev-vdW-DF2": -2.8, "the_D4_term_of_r²SCAN-D4": 78.2}, "in_rev-vdW-DF2": {"mean_bonds_Å": {"measured": {"Os–C": 1.876, "Os–Cl": 2.466, "Os–Os": 2.85}, "relaxed_crystal": {"Os–C": 1.917, "Os–Cl": 2.486, "Os–Os": 2.906}, "gas": {"Os–C": 1.918, "Os–Cl": 2.489, "Os–Os": 2.9}}, "crystal": {"density_g_per_cm3": 3.563, "short_contacts_between_molecules_Å": {"Cl···O": 3.03, "O···C": 3.02, "C···C": 3.46, "Os···O": 3.69}, "space_group": "Pbca", "hall_symbol": "-P 2ac 2ab", "cell_Å_and_degrees": [11.839, 25.437, 22.825, 90.0, 90.0, 90.0], "fractional_sites": "Os 0.2486 0.5507 0.9357; Os 0.2829 0.4410 0.8615; Os 0.1712 0.5341 0.8164; Os 0.5816 0.7639 0.8600; Os 0.7054 0.6639 0.9218; Os 0.8253 0.7529 0.8719; Cl 0.4211 0.5026 0.9048; Cl 0.1854 0.4591 0.9567; Cl 0.5673 0.7284 0.9612; Cl 0.5796 0.6690 0.8350; O 0.0181 0.5986 0.9613; O 0.3291 0.6559 0.8877; O 0.3409 0.5712 0.0605; O 0.0837 0.3794 0.8126; O 0.3957 0.4372 0.7418; O 0.4074 0.3430 0.9090; O 0.1240 0.4887 0.6933; O 0.4118 0.5709 0.7804; O 0.9588 0.4876 0.8781; O 0.0675 0.6446 0.8022; O 0.6238 0.8021 0.7354; O 0.6082 0.8749 0.9083; O 0.3215 0.7728 0.8499; O 0.5652 0.5754 0.9790; O 0.8642 0.6754 0.0261; O 0.8575 0.5903 0.8525; O 0.8156 0.6892 0.7554; O 0.7853 0.8062 0.9926; O 0.0658 0.7158 0.9050; O 0.8824 0.8592 0.8139; C 0.1061 0.5802 0.9518; C 0.2988 0.6159 0.9063; C 0.3079 0.5604 0.0143; C 0.1598 0.4028 0.8312; C 0.3535 0.4387 0.7877; C 0.3616 0.3809 0.8936; C 0.1401 0.5054 0.7399; C 0.3221 0.5572 0.7938; C 0.0372 0.5047 0.8546; C 0.1063 0.6030 0.8075; C 0.6086 0.7869 0.7828; C 0.5984 0.8329 0.8890; C 0.4180 0.7670 0.8546; C 0.6151 0.6086 0.9559; C 0.8050 0.6709 0.9858; C 0.8030 0.6188 0.8804; C 0.8187 0.7129 0.7988; C 0.8004 0.7859 0.9478; C 0.9756 0.7292 0.8918; C 0.8609 0.8189 0.8350"}, "gas": {"Os3(CO)10Cl2": {"search": "The learned potential OrbMol-v2 relaxed 40 shaken starts, with any groups turned, and no other isomer tried. DFT relaxed the shape that it has in the crystal's start, and the potential's lowest. They ended within 0.3 kJ/mol.", "ligand_atoms_at_bonding_distance": "Os has 3 C and 2 Cl (×2); Os has 4 C", "dipole_D": 0.91, "structure_Å": "Os -0.696 -0.575 -1.584; Os -0.604 -0.365 1.681; Os 1.286 0.930 -0.096; Cl -2.367 0.284 0.049; Cl -0.466 -2.333 0.163; O 1.629 -1.640 -3.238; O -0.918 1.867 -3.391; O -2.826 -2.190 -3.140; O 1.814 -1.219 3.324; O -0.733 2.288 3.171; O -2.637 -1.761 3.547; O 2.953 2.239 2.150; O -0.773 3.261 -0.187; O 2.866 -1.748 0.031; O 2.820 1.935 -2.581; C 0.745 -1.231 -2.606; C -0.830 0.938 -2.700; C -2.059 -1.604 -2.501; C 0.895 -0.891 2.695; C -0.680 1.278 2.601; C -1.909 -1.265 2.797; C 2.326 1.746 1.307; C -0.013 2.388 -0.153; C 2.270 -0.756 -0.016; C 2.242 1.557 -1.648"}}}, "doubts": ["Some of these results are doubtful; see the notes after them."], "notes_on_the_results": {"doubts": ["The crystal wasn't fully relaxed, and has a force of 0.06 eV/Å."]}, "run_times": ["r²SCAN single point on a molecule, to choose its spin, in VASP (25 atoms): 73 s on 16 vCPUs (AMD EPYC).", "rev-vdW-DF2 relaxation of a crystal and its cell in VASP, 6 runs (400 atoms): 11,547 to 19,253 s each on 32 vCPUs (AMD EPYC).", "single points on a crystal, up to r²SCAN+rVV10, in VASP (400 atoms): 15,696 s on 32 vCPUs (AMD EPYC).", "rev-vdW-DF2 single point on a molecule in its crystal's shape, in VASP, 2 runs (25 atoms): 170 to 211 s each on 16 vCPUs (AMD EPYC).", "a search of a molecule's shapes, with the learned potential OrbMol-v2 (25 atoms): 121 s on 8 vCPUs (AMD EPYC).", "rev-vdW-DF2 relaxation of a molecule in VASP, 2 runs (25 atoms): 1,802 to 2,308 s each on 16 vCPUs (AMD EPYC).", "single points on a molecule, up to r²SCAN+rVV10, in VASP (25 atoms): 403 s on 16 vCPUs (AMD EPYC).", "single points on a molecule, up to PBE0, in VASP (25 atoms): 348 s on 16 vCPUs (Intel Xeon)."]}